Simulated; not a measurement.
{"formula": "BaCuB2O5", "space_group": "C2", "property": "magnetic ground state among collinear orders", "method": {"name": "r²SCAN", "program": "dft", "known_error": "On insulators without a U in our tests, it told rightly whether a magnet has a net moment or is an antiferromagnet in 124 of 135, missed measured ordered moments by 0.4 μB on average, and gave an order to 9 of 22 that really have none."}, "notes": ["The moments are spins alone, and a site's is that within a sphere whose radius is about 0.4 of its atom's shortest bond.", "A label such as O2 counts that element's sites, in the structure's order."], "caution": "Some of these results are doubtful; see the notes after them.", "structure": {"cell": {"a": 6.47, "b": 9.159, "c": 4.02, "beta": 96.25}, "sites": [["Ba", "2a", 0, 0, 0], ["Cu", "2b", 0, 0.5893, 0.5], ["B", "4c", 0.1795, 0.3043, 0.405], ["O", "2b", 0, 0.2343, 0.5], ["O", "4c", 0.1867, 0.7243, 0.7559], ["O", "4c", 0.2157, 0.4482, 0.4708]], "relaxed_in": "r²SCAN", "starting_structure": "a measured one from the Crystallography Open Database"}, "values": {"magnetic_order": "ferromagnetic", "kind_of_order_is_decided_in_this_method": false, "net_moment_μB_per_formula_unit": 1.0, "magnetisation_T": 0.098, "site_moments_μB": {"Cu": 0.67, "O2": 0.05, "O3": 0.07}, "list_of_orders": [{"order": "spins opposed in all of the Cu–Cu pairs at 4.02 Å, none at 5.61 Å and all at 6.69 Å", "energy_meV_per_magnetic_atom": -0.3}, {"order": "parallel spins", "energy_meV_per_magnetic_atom": 0}, {"order": "spins opposed in all of the Cu–Cu pairs at 4.02 Å, half at 5.61 Å and half at 6.69 Å", "energy_meV_per_magnetic_atom": 0.9}, {"order": "spins opposed in half of the Cu–Cu pairs at 4.02 Å, half at 5.61 Å and none at 6.69 Å", "energy_meV_per_magnetic_atom": 0.9}]}, "ground_state": {"method": "r²SCAN", "program": "dft", "energy_above_hull_meV_per_atom": 17}, "notes_on_the_results": {"notes": ["By their coarse meshes of k-points, the list's energies can be several meV off.", "The magnetic order is undecided, since the lowest states are too close to rank with confidence. One of them has opposed spins and no net moment, and the values are for another.", "No state is clearly lower than this one, of those found from nine collinear starts. The list's distances and energies, per Cu, are from rougher runs with fewer k-points, on the structure relaxed from parallel spins. With the full k-points, and relaxed only where that promised a gain, the best other state lies 0.3 meV per Cu lower. That is so slight that parallel spins are shown by convention. The gap depends on the order: in r²SCAN and on the same k-points, another state, with opposed spins and no net moment, has a gap that is 0.06 eV wider. The list leaves out further states, from +1.1 up.", "Without a U, the gap in r²SCAN of a compound with moments on an open d shell can be several times too narrow."]}}